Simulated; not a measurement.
{"material": "R-3 Ba₂BiSbO₆(01-12) on I4/mmm PbF₄(001)", "family": "junctions of semiconductors and insulators", "design": {"substrate": "PbF4", "film": "Ba2BiSbO6", "fit": 1}, "method": "One abrupt interface between two stoichiometric slabs in vacuum, at 0 K, with the film strained to the substrate. Indices are on the axes of each space group's standard setting. Each crystal was relaxed beforehand in r²SCAN+rVV10 in VASP. The learned potential PET-MAD ranked its faces and endings, and with D3 chose the arrangement, and but for magnetic metals and some other magnets set the film's thinning and inner displacements and each slab's far face, which DFT holds as they are. r²SCAN+rVV10 in our DFT code (PAW, 480 eV, dipole correction) relaxed up to 6 Å on each side of the interface, and the same atoms of each slab alone, for up to three pairs of endings. The values are those of the pair with the highest work of separation less the cost of its two cuts, which is the potential's less what the bare slabs gain in DFT. A further search with PET-MAD and D3 then tried Ba₂BiSbO₆(01-12) with further neutral cuts. Its best pair of endings was relaxed in the same way, with its next if that was within 0.5 J/m², unless the potential put them over 1.5 J/m² behind the first search's best. They're ranked against single points of the first search's leading pair on that build, whose relaxed bare substrate they use where they share it. In that ranking the cuts' costs are from the bare slabs' DFT energies. Any lead of under 0.4 J/m² then counts as a tie, as does one against a further pair that rests on the cost of a slab whose two faces are unlike. Band edges are those of the unstrained bulk crystals in HSE06, plus any spin–orbit shift, lined up by the atoms' potentials in each slab's middle, and followed to the interface along any field there. The spin–orbit shifts of PbF₄ and Ba₂BiSbO₆ are HSE06's own, on that build. They're how far the whole zone's edges move, against the mean potential, when the coupling is turned on.", "check_against_measurements": {"summary": "The valence offsets were compared with published measurements on 103 pairs, whatever face was measured, and the conduction offsets on 40, many of them derived from measured gaps. They were 0.91 and 0.93 eV off (root mean square). Half of the valence offsets were within 0.38 eV, but 19 missed by over 1 eV, and the worst by 3.9 eV. Sorted afterwards, those with a face that is said to be made neutral by a partly filled plane, or with a warning of a field, did no better than predicting no change, and those with a gap of over 6 eV were about 1.2 eV off. The work and the dipole are unchecked. About a fifth of the library was added after this comparison: most of its magnets, ordered alloys and semimetals, every crystal of over 24 atoms, and those with Pr, Nd or a noble gas.", "properties": {"valence offset": {"bar": "missed, with a mean error in a change of 0.92 eV, against a bar of 0.35 and 1.76 for predicting no change", "least_change_taken_as_resolved": "0.95 eV"}, "conduction offset": {"bar": "missed, with a mean error in a change of 0.70 eV, against a bar of 0.35 and 1.42 for predicting no change", "least_change_taken_as_resolved": "0.95 eV"}}}, "known_limit": "Our DFT code often warns that a k-mesh, which is shifted off Γ, lacks the crystal's symmetry. For 107 bulk crystals with that warning, the HSE06 gaps were within 0.1 eV of VASP's. Its effect on the slabs is untested.", "warnings": ["Nothing tests how far the two crystals would react in time, or whether this interface could be grown. Other faces, endings or oxygen contents can give very different values."], "caution": "Some of these results are doubtful; see the notes after them.", "substrate": {"formula": "PbF4", "space_group": "I4/mmm", "lattice_lengths_A": [4.281, 4.281, 7.691], "face": "(001)", "cells_in_the_ending": 1, "outer_planes_before_relaxing": "F, PbF₂ at 2.0 Å", "on_the_relaxed_bare_face": "each element's outermost atom lies at a depth of 0.0 Å for F and 2.0 Å for Pb", "hse06_gap_eV": 3.76, "r2scan_rvv10_gap_without_spin_orbit_coupling_eV": 2.58, "spin_orbit_coupling_included": true, "bare_ionisation_energy_eV": 12.11, "bare_electron_affinity_eV": 8.35}, "film": {"formula": "Ba2BiSbO6", "space_group": "R-3", "lattice_lengths_A": [6.066, 6.066, 14.669], "face": "(01-12)", "cells_in_the_ending": 1, "outer_planes_before_relaxing": "Ba₂O, O at 0.3 Å, BiSbO₂ at 2.2 Å, O₂ at 2.5 Å", "on_the_relaxed_bare_face": "each element's outermost atom lies at a depth of 0.0 Å for O, 0.2 Å for Ba, 2.2 Å for Bi and 2.2 Å for Sb", "note": "The lattice lengths are the unstrained crystal's, and the bare levels the strained film's.", "hse06_gap_eV": 2.59, "r2scan_rvv10_gap_without_spin_orbit_coupling_eV": 2.34, "spin_orbit_coupling_included": true, "bare_ionisation_energy_eV": 3.13, "bare_electron_affinity_eV": 0.53}, "fit": "1 cell of Ba₂BiSbO₆(01-12) on 2 of PbF₄(001), with [2-1-10] along [110], in 36.6 Å² and 100 atoms; the film is strained by +0.7% and −0.2% in the plane and +0.2% along its normal", "values": {"valence_offset_eV": null, "conduction_offset_eV": null, "work_of_separation_J_per_m2": 2.32, "shortest_distance_across_A": 2.58, "interface_dipole_eV": null, "alignment": null}, "standard_errors": {"valence_offset_eV": null, "conduction_offset_eV": null, "interface_dipole_eV": null}, "definitions": {"valence_offset_eV": "The film's valence edge less the substrate's.", "conduction_offset_eV": "The film's conduction edge less the substrate's.", "work_of_separation_J_per_m2": "The energy to part the interface into two relaxed slabs, with the film still strained.", "shortest_distance_across_A": "The shortest distance between an atom of the substrate and one of the film.", "interface_dipole_eV": "How far joining raises the film's levels against the substrate's, from where a common vacuum level puts them.", "standard_errors": "Rough allowances for tied endings, a field in a slab, charge in r²SCAN's bands or a semimetal's gap on the k-mesh. They aren't statistical, and leave out the method's own error."}, "search": ["the learned potential PET-MAD, with D3's dispersion, relaxed 32 placings of 2 pairs of endings in its first search and 32 more in its further one, and has a work of separation of 2.46 J/m² for the reported placing", "PbF₄ ends, before relaxing and in one cell of its face, in F, PbF₂ at 2.0 Å", "Ba₂BiSbO₆ ends, before relaxing and in one cell of its face, in Ba₂O, O at 0.3 Å, BiSbO₂ at 2.2 Å, O₂ at 2.5 Å"], "other_endings": null, "bonding": "shortest distance across 2.58 Å (Ba–F, the film's atom first); contacts within 1.17 times their covalent radii and 0.7 Å of both atoms' shortest: Ba–F 27.3 per nm² at 2.58–2.89 Å", "structure": {"cell_A": [[4.281, 4.281, 0.0], [-4.281, 4.281, 0.0], [0.0, 0.0, 56.0]], "symbols": "F Pb F F F F Pb F F F F Pb F F F F Pb F F F F Pb F F F F Pb F F F F Pb F F F F Pb F F F F Pb F F F F Pb F F F O O Bi Sb O O O Ba Ba O O O Bi Sb O O O Ba Ba O O O Bi Sb O O O Ba Ba O O O Bi Sb O O O Ba Ba O O O Bi Sb O O O Ba Ba O", "substrate_atoms": 50, "positions_from_the_learned_potential_A": [[4.27, 4.28, 7.56], [4.28, 4.28, 9.51], [-0.01, 2.14, 9.47], [-2.14, 4.28, 9.47], [2.14, 2.14, 11.53], [0.0, 0.0, 11.48], [2.14, 2.14, 13.51], [-2.14, 4.28, 13.51], [-0.0, 2.14, 13.51], [0.0, 0.0, 15.37], [2.14, 2.14, 15.49], [0.0, 0.0, 17.35], [-0.0, 2.14, 17.35], [-2.14, 4.28, 17.35], [2.14, 2.14, 19.22], [4.28, 4.28, 19.33], [-2.14, 6.42, 21.2], [-2.14, 4.28, 21.2], [0.0, 2.14, 21.2], [3.49, 4.24, 23.84], [-2.25, 6.3, 23.21], [2.07, 4.02, 25.26], [2.1, 6.08, 26.03], [0.02, 8.39, 26.46], [1.64, 4.02, 27.38], [-0.01, 4.28, 7.56], [-0.0, 4.28, 9.51], [-0.01, 6.42, 9.47], [2.14, 4.28, 9.47], [-2.14, 2.14, 11.53], [0.0, 4.29, 11.48], [-2.14, 2.14, 13.51], [2.14, 4.28, 13.51], [0.0, 6.42, 13.51], [0.0, 4.28, 15.37], [2.14, 6.42, 15.49], [0.0, 4.28, 17.35], [0.0, 6.42, 17.35], [2.14, 4.28, 17.35], [-2.14, 2.14, 19.22], [-0.0, 4.28, 19.33], [2.14, 6.42, 21.2], [2.14, 4.28, 21.2], [-0.0, 6.42, 21.2], [0.48, 4.92, 24.21], [-2.04, 2.36, 23.18], [-1.92, 4.09, 25.05], [-1.52, 6.36, 25.86], [0.3, 2.75, 25.38], [-1.3, 4.14, 27.29], [-0.28, 1.94, 48.37], [-2.29, 3.89, 48.35], [-2.29, 6.16, 48.44], [2.04, 6.21, 48.2], [2.05, 4.24, 48.11], [0.07, 6.18, 48.1], [-2.04, 2.1, 46.28], [-0.12, 8.34, 46.34], [-0.12, 4.08, 46.33], [-2.39, 6.03, 46.25], [-0.26, 6.42, 44.34], [1.8, 3.87, 44.31], [2.06, 6.19, 44.13], [-2.22, 6.19, 44.13], [-1.97, 4.21, 43.96], [0.08, 1.68, 43.92], [-2.03, 6.38, 42.15], [-0.06, 4.03, 41.99], [-0.07, 8.32, 41.98], [1.9, 5.97, 41.83], [-0.21, 2.11, 40.05], [-2.44, 3.85, 40.02], [-2.19, 6.16, 39.85], [2.09, 6.16, 39.85], [2.35, 4.18, 39.68], [0.12, 5.92, 39.64], [-1.99, 2.06, 37.87], [-0.02, 8.27, 37.72], [-0.04, 4.0, 37.71], [-2.35, 5.93, 37.55], [-0.17, 6.35, 35.77], [1.88, 3.82, 35.74], [2.13, 6.12, 35.57], [-2.15, 6.12, 35.57], [-1.9, 4.14, 35.4], [0.15, 1.6, 35.37], [-1.94, 6.26, 33.55], [0.03, 3.99, 33.38], [0.03, 8.23, 33.38], [2.02, 6.08, 33.35], [-0.04, 1.85, 31.73], [-2.13, 3.95, 31.76], [-2.13, 6.12, 31.35], [2.16, 6.11, 31.38], [2.18, 4.03, 31.64], [0.08, 6.12, 31.44], [2.25, 6.2, 29.51], [0.08, 6.24, 28.06], [-0.02, 1.96, 27.88], [-2.19, 6.08, 29.38]], "relaxed_positions_A": [[4.27, 4.28, 7.56], [4.28, 4.28, 9.51], [-0.01, 2.14, 9.47], [-2.14, 4.28, 9.47], [2.14, 2.14, 11.53], [0.0, 0.0, 11.48], [2.14, 2.14, 13.51], [-2.14, 4.28, 13.51], [0.0, 2.14, 13.51], [0.0, 0.0, 15.37], [2.14, 2.14, 15.49], [0.0, 0.0, 17.35], [0.0, 2.14, 17.35], [-2.14, 4.28, 17.35], [2.14, 2.14, 19.22], [4.28, 4.28, 19.33], [-2.14, 6.42, 21.2], [-2.14, 4.28, 21.2], [0.0, 2.14, 21.2], [3.42, 4.21, 23.79], [-2.27, 6.25, 23.2], [2.14, 4.03, 25.32], [2.12, 6.09, 26.02], [-0.15, 8.45, 26.45], [1.58, 4.03, 27.4], [-0.01, 4.28, 7.56], [-0.0, 4.28, 9.51], [-0.01, 6.42, 9.47], [2.14, 4.28, 9.47], [-2.14, 2.14, 11.53], [0.0, 4.29, 11.48], [-2.14, 2.14, 13.51], [2.14, 4.28, 13.51], [0.0, 6.42, 13.51], [0.0, 4.28, 15.37], [2.14, 6.42, 15.49], [0.0, 4.28, 17.35], [0.0, 6.42, 17.35], [2.14, 4.28, 17.35], [-2.14, 2.14, 19.22], [0.0, 4.28, 19.33], [2.14, 6.42, 21.2], [2.14, 4.28, 21.2], [0.0, 6.42, 21.2], [0.52, 4.9, 24.25], [-2.03, 2.37, 23.18], [-1.71, 4.08, 24.99], [-1.48, 6.35, 25.84], [0.35, 2.77, 25.43], [-1.33, 4.14, 27.27], [-0.27, 1.95, 48.37], [-2.28, 3.9, 48.34], [-2.28, 6.18, 48.44], [2.05, 6.23, 48.19], [2.05, 4.26, 48.1], [0.08, 6.2, 48.09], [-2.03, 2.11, 46.27], [-0.11, 8.36, 46.33], [-0.11, 4.09, 46.32], [-2.39, 6.04, 46.24], [-0.25, 6.43, 44.34], [1.81, 3.88, 44.31], [2.07, 6.21, 44.12], [-2.22, 6.21, 44.12], [-1.96, 4.23, 43.95], [0.09, 1.69, 43.91], [-2.02, 6.39, 42.14], [-0.05, 4.04, 41.99], [-0.07, 8.33, 41.97], [1.91, 5.98, 41.82], [-0.2, 2.12, 40.04], [-2.43, 3.87, 40.01], [-2.18, 6.17, 39.84], [2.1, 6.17, 39.84], [2.36, 4.19, 39.67], [0.12, 5.93, 39.64], [-1.98, 2.08, 37.86], [-0.01, 8.28, 37.71], [-0.03, 4.02, 37.7], [-2.34, 5.95, 37.54], [-0.16, 6.37, 35.77], [1.89, 3.83, 35.74], [2.14, 6.13, 35.56], [-2.14, 6.13, 35.56], [-1.89, 4.15, 35.39], [0.16, 1.62, 35.36], [-1.98, 6.27, 33.54], [0.04, 3.99, 33.36], [0.03, 8.26, 33.36], [2.07, 6.08, 33.39], [-0.03, 1.86, 31.67], [-2.12, 3.94, 31.73], [-2.1, 6.13, 31.34], [2.17, 6.13, 31.38], [2.19, 4.06, 31.63], [0.09, 6.12, 31.51], [2.21, 6.2, 29.51], [0.09, 6.25, 28.03], [-0.02, 1.98, 27.96], [-2.13, 6.1, 29.37]], "largest_force_eV_per_A": 0.026}, "notes_on_the_results": {"warnings": ["The slab of PbF₄ carries a field. The values are less sure for that.", "The slab of Ba₂BiSbO₆ carries a field. The values are less sure for that.", "The joined cell has rearranged, moving an atom of F in PbF₄ by 2.7 Å and an atom of Ba in Ba₂BiSbO₆ by 2.3 Å, and another search could end elsewhere.", "The crystals have begun to react or mix, and the values include that. These atoms have lost at least half of their shortest bonds to their own crystal, and are bonded to the other: 1 F of PbF₄ (from Pb to Ba) and 2 Ba of Ba₂BiSbO₆ (from O to F).", "The calculated cell of PbF₄ differs in shape from its measured one by over 5%, so the fit and the strains may not be the real crystal's.", "The comparison with measurements was made on an earlier build than this pair's runs, and wasn't repeated on theirs.", "The comparison with measurements had no search of the whole zone, and took every spin–orbit shift from r²SCAN, so it doesn't test how the edges of PbF₄ and Ba₂BiSbO₆ are found here."], "why_null": "Values of valence_offset_eV, conduction_offset_eV, interface_dipole_eV, alignment and other_endings that aren't known to be sound are left out."}, "run_times": ["structure search with the learned potential PET-MAD and D3 (100 atoms): 392 s on 16 vCPUs (AMD EPYC).", "r²SCAN+rVV10 potentials and edges of a bulk crystal in our DFT code, 2 runs (5 to 10 atoms): 5 s each on 16 vCPUs (AMD EPYC).", "HSE06 band edges of a bulk crystal in our DFT code, 2 runs (5 to 10 atoms): 6 to 11 s each on 16 vCPUs (AMD EPYC, Intel Xeon).", "r²SCAN+rVV10 relaxation of a slab in our DFT code, 5 runs (50 to 100 atoms): 42 to 1,552 s each on 16 vCPUs (AMD EPYC, Intel Xeon).", "r²SCAN+rVV10 single point of a slab in our DFT code, 5 runs (50 to 100 atoms): 23 to 346 s each on 16 vCPUs (AMD EPYC, Intel Xeon).", "structure search with the learned potential PET-MAD and D3 (100 atoms): 453 s on 16 vCPUs (AMD EPYC).", "r²SCAN+rVV10 single point of a slab in our DFT code, 2 runs (100 atoms): 117 to 137 s each on 16 vCPUs (Intel Xeon).", "r²SCAN+rVV10 single point of a slab in our DFT code, 3 runs (50 atoms): 46 to 75 s each on 8 vCPUs (AMD EPYC, Intel Xeon).", "potentials and band edges of a bulk crystal in our DFT code, in r²SCAN+rVV10, 2 runs (5 to 10 atoms): 4 to 12 s each on 16 vCPUs (AMD EPYC, Intel Xeon).", "r²SCAN+rVV10 relaxation of a slab in our DFT code (100 atoms): 159 s on 32 vCPUs (Intel Xeon).", "r²SCAN+rVV10 relaxation of a slab in our DFT code (50 atoms): 51 s on 16 vCPUs (AMD EPYC).", "energies of bare slabs, with their faces cut and relaxed, in the learned potential PET-MAD with D3 (50 atoms): 43 s on 4 vCPUs (Intel Xeon).", "HSE06 band edges of PbF₄, at listed points and over the zone, in our DFT code (5 atoms): 10 s on 16 vCPUs (AMD EPYC).", "HSE06 band edges of PbF₄ over the zone, without and with spin–orbit coupling, each started from r²SCAN, in our DFT code (5 atoms): 79 s on 16 vCPUs (Intel Xeon).", "HSE06 band edges of Ba₂BiSbO₆, at listed points and over the zone, in our DFT code (10 atoms): 13 s on 16 vCPUs (AMD EPYC).", "HSE06 band edges of Ba₂BiSbO₆ over the zone, without and with spin–orbit coupling, each started from r²SCAN, in our DFT code (10 atoms): 150 s on 16 vCPUs (Intel Xeon)."]}